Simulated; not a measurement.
{"property": "adsorption energy", "adsorbate": "SiH(NMe2)3", "adsorbate_name": "tris(dimethylamino)silane", "adsorbate_formula": "C6H19N3Si", "surface": "TiN(111), with a full layer of O in the places of the next N, and H on one O in three", "series": ["Adsorption of the dimethylaminosilanes on TiN(111), with a full layer of O in the places of the next N, and H on one O in three, changing the number of amino groups", "Adsorption of SiH(NMe2)3 on the metals, nitrides and oxides that meet in selective deposition, changing the surface", "Adsorption of SiH(NMe2)3 on TiN(111), changing how the surface is ended"], "definition": "The energy of the slab with one adsorbate, less those of the relaxed clean slab and the free adsorbate, so that a negative one means binding. It has no zero-point, thermal or spin–orbit term.", "method": "Plane-wave PAW DFT, with a dipole correction and Gaussian smearing of 0.2 eV, extrapolated to none. r²SCAN+rVV10 relaxed the slabs at a cutoff of 570 eV with a shifted 2×2 mesh, and their energies are single points with a shifted 3×3 mesh. rev-vdW-DF2 and vdW-DF2 each relaxed the lowest structure and its references again, with no search of its own (so a looser form may be lower in it) and with the slab scaled to its own lattice, at 510 eV (570 for vdW-DF2). The free adsorbate is in a box, at Γ with 0.01 eV of smearing, relaxed from a conformer that the learned potential OrbMol chose. The DFT code's cutoffs are the middle of a smooth edge, and its single points have its search for lower electronic states. The slab's runs have no spin.", "slab": "The slab was cut from the bulk crystal, with 7 atomic layers, of which 4 are Ti. The lowest 3 are held at the bulk's places. A held layer of O covers its back. Its cell has 48 Ti, 36 N, 24 O and 4 H, and one adsorbate on one side, which is 1.08 per nm².", "search": "The learned potential PET-MAD with D3 and another learned potential proposed poses from 240 starts and 48 further moves. DFT took a few steps in 10 trials, and went on to relax 4. The search was for the whole molecule, and didn't look for its reactions, whose products may lie much lower. Starts were put in contact, so a barrier may lie between the gas and a structure here.", "known_errors": "This sort of face wasn't checked against measurements. On others r²SCAN+rVV10 mostly bound small adsorbates too strongly, with mean errors of 23% for atoms, radicals and CO on bare metals, 31% for other molecules there and 41% on bare conducting compounds. Against the RPA on its own structures, on Cu, Ru, Mo and TiN, r²SCAN+rVV10 bound molecules more strongly by 0.42 eV on average (44%, in 38 cases), and atoms and radicals by 0.45 eV (12%, in 17). rev-vdW-DF2 did so by 21% and 13%. In 70 random cases, two searches that were at least as thorough as this one differed by over 0.05 eV in five (by up to 1.2 eV, or about 50%), and in a sixth only one of them found a minimum with the molecule whole. So a lower structure is missed in a few per cent or more. In 25 cases, 1.3 to 2 times the area moved the energy by 0.02 eV on average (1%), and 0.19 at most. On ten metallic faces two more held layers moved CO's and O's energies by 0.06 eV on average (2%), and by 0.13 at most.", "notes": ["The full, ordered layer is an idealised ending."], "adsorption_energy_eV": {"r²SCAN+rVV10": -1.13, "rev-vdW-DF2": -1.02, "vdW-DF2": -0.96}, "agreement": "The 3 functionals agree on the sign. They span 0.17 eV, or 15% of r²SCAN+rVV10's value.", "log10_of_the_desorption_rate_per_s": {"about": "Only an estimate, which takes the binding energy for the barrier. Its prefactor of 1e16 per second is assumed, and could be off by two or three powers of ten. Each 0.1 eV of error in the energy is about another, and r²SCAN+rVV10 mostly binds too strongly, so the true rate is probably higher, and may lie outside the range. A reaction may come first.", "150 °C": {"r²SCAN+rVV10": 3, "range_over_the_functionals": [3, 5]}, "300 °C": {"r²SCAN+rVV10": 6, "range_over_the_functionals": [6, 8]}}, "in_r²SCAN+rVV10": {"geometry": {"about": "A bond here is a distance within 0.4 Å of the sum of two covalent radii, or 0.3 Å with H.", "binding": "No atom of it is within bonding distance of the surface. It accepts 1 hydrogen bond.", "hydrogen_bonds_ang": [{"surface O–H···N": 1.59}], "height_of_its_lowest_N_over_the_outermost_O_ang": 2.69, "its_most_changed_bonds_free_and_adsorbed_ang": {"Si–N": [[1.718, 1.773], [1.713, 1.702], [1.716, 1.706]], "C–N": [[1.449, 1.48], [1.447, 1.475], [1.446, 1.449], [1.448, 1.45]]}, "largest_move_in_the_slab_but_for_H_ang": {"Ti": 0.03}, "shortest_distance_to_its_periodic_images_ang": 4.21}, "parts_of_the_energy_eV": {"straining_the_slab": 0.17, "straining_the_adsorbate": 0.23, "between_its_periodic_images_without_the_slab": -0.03, "joining_the_two_in_those_shapes": -1.5}, "rVV10's_term_within_the_whole_eV": -0.66, "bader_charges_e": {"net_on_the_adsorbate's_atoms": 0.1, "at_its_closest_bonds_before_and_after": {"surface H (which had bonds to 1 O)": [0.61, 0.62], "adsorbate N (which had bonds to 2 C and 1 Si)": [-1.53, -1.46]}}, "dipole_of_the_free_adsorbate_debye": 0.69, "work_function_clean_and_covered_eV": [3.53, 3.2], "d_band_centre_of_the_clean_site_from_the_fermi_level_eV": {"Ti": 0.76}, "other_relaxed_structures": [{"binding": "No atom of it is within bonding distance of the surface, and it has no ordinary hydrogen bond.", "energy_from_the_same_zero_eV": -0.82}], "structure": {"about": "In Å, from the slab's nearest atom, with z along the outward normal.", "cell_ang": [[10.347, 0.0, 0.0], [-5.174, 8.961, 0.0], [0.0, 0.0, 31.0]], "adsorbate": ["Si -0.63 0.90 2.76", "H 0.00 0.57 4.07", "C -3.08 1.05 3.88", "N -2.29 0.53 2.79", "C -3.09 0.08 1.67", "H -3.68 1.93 3.58", "H -2.44 1.36 4.71", "H -3.78 0.29 4.25", "H -2.48 -0.28 0.85", "H -3.72 0.89 1.28", "H -3.75 -0.75 1.98", "C 1.64 0.14 1.60", "N 0.18 -0.14 1.58", "C -0.04 -1.58 1.83", "H 1.82 1.18 1.32", "H 2.14 -0.49 0.87", "H 2.07 -0.05 2.59", "H 0.49 -2.16 1.08", "H -1.10 -1.81 1.75", "H 0.32 -1.87 2.83", "C -1.23 3.43 1.77", "N -0.34 2.57 2.53", "C 0.85 3.24 2.98", "H -2.07 2.84 1.39", "H -0.71 3.87 0.92", "H -1.62 4.24 2.41", "H 0.60 4.14 3.56", "H 1.45 2.58 3.62", "H 1.49 3.56 2.14"], "nearest_atoms_of_the_slab": ["H 0.00 0.00 0.00", "H -5.12 -0.02 -0.08", "H -2.54 4.47 -0.09", "O 2.65 -1.51 -1.15", "O -2.52 -1.51 -1.15", "O 0.07 2.97 -1.15", "O 0.06 -3.00 -1.15", "O 2.65 1.48 -1.15", "O 0.05 -0.01 -1.04", "H 2.65 4.47 -0.08", "O -2.52 1.49 -1.15", "O -2.53 4.47 -1.05", "O -5.11 -0.01 -1.04", "O 0.06 5.96 -1.15", "Ti -1.71 -0.01 -2.17", "Ti 0.95 -1.55 -2.17", "Ti 3.43 -0.01 -2.18", "Ti -1.62 2.91 -2.18", "O -5.11 2.97 -1.15", "O 2.65 4.47 -1.04", "Ti 0.85 4.47 -2.18", "Ti -4.20 1.56 -2.17", "Ti 0.95 1.53 -2.15", "Ti -4.20 -1.57 -2.18", "Ti -1.62 6.04 -2.17"]}}, "as_the_other_functionals_relaxed_it": {"rev-vdW-DF2": {"lattice_longer_by_percent": 0.1, "distance_from_its_C_to_H_ang": 2.32}, "vdW-DF2": {"lattice_longer_by_percent": 2.5, "distance_from_its_H_to_O_ang": 2.38}}, "orbital_levels_from_the_vacuum_eV": {"about": "An empty level within 1.2 eV of the vacuum is left out.", "r²SCAN+rVV10": {"free_adsorbate": {"highest_filled": -4.91}}}, "runs_below": "They are those on the slab with its adsorbate, and any that ran out of memory. The references' had like inputs, and are left out with their warnings. The first steps were stopped after six on purpose, which the DFT code can call a failure.", "run_times": ["relaxations with a learned potential, and not DFT (141 atoms): 63 s on one shared H100.", "search for poses with the learned potential PET-MAD-S 1.6.0 and D3 (141 atoms): 1,745 s on 16 vCPUs (AMD EPYC).", "r²SCAN+rVV10 first steps from several poses in the DFT code, 3 runs (141 atoms): 1,150 to 3,342 s each on 8 vCPUs (AMD EPYC, Intel Xeon).", "r²SCAN+rVV10 relaxation, 4 runs (141 atoms): 91 to 731 s each on 8 vCPUs (AMD EPYC, Intel Xeon).", "run in the DFT code that needed more memory, 2 runs: 444 to 959 s each on 8 vCPUs (AMD EPYC).", "r²SCAN+rVV10 single point (141 atoms): 1,083 s on 16 vCPUs (Intel Xeon).", "r²SCAN+rVV10 single point, 2 runs (141 atoms): 648 to 886 s each on 8 vCPUs (AMD EPYC).", "rev-vdW-DF2 relaxation (141 atoms): 243 s on 8 vCPUs (AMD EPYC).", "rev-vdW-DF2 single point (141 atoms): 266 s on 8 vCPUs (Intel Xeon).", "vdW-DF2 relaxation (141 atoms): 816 s on 8 vCPUs (Intel Xeon).", "vdW-DF2 single point (141 atoms): 76 s on 16 vCPUs (AMD EPYC)."]}